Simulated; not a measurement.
{"material": "amorphous SiO₂/largely crystalline HfO₂ with an oxide layer of 75% P and 25% Ge", "family": "dipole layers between amorphous silica and largely crystalline hafnia", "design": {"dopant": "P", "codopant": "Ge", "share": 25}, "added_cations_1e14_per_cm2": {"Ge": 1.81, "P": 5.44}, "method": "Learned potentials made this structure. NEP89 quenched the two films, and PET-MAD relaxed them, and then, with every mass set to 25 u, melted the middle of the stack at 5000 K, held it at 3200 K for 4.5 ps, cooled it to 1400 K in 9 ps and then to 100 K, and relaxed it. r²SCAN at 500 eV (PAW, Γ point, dipole correction) then relaxed it for up to 12 steps, towards 0.12 eV/Å. Atoms tagged 0 stayed where the potentials put them, and those tagged 2 moved as one body. The undoped stacks' and crystalline oxides' values were calculated beforehand in the DFT code, with the same PAW files. A threshold shift is the vacuum step of a blank, which is the same stack with a layer of HfO₂, less this stack's. In trials with P alone, no chain of bonds joined the silica to the hafnia in 3 of 16 cells. The shift of such a cell is that of two separate faces with the oxide between them, and not of a bonded gate stack.", "check_against_measurements": "This method missed its check: for six elements, differences between mean shifts were 0.32 V off, where 0.25 was allowed and predicting no change gives 0.44. That supports a large change's direction, and not its size. The other quantities are unchecked. No measured shift was compared for Ge. No measured shift was compared for P.", "limits": "There is no silicon channel, gate metal or fixed charge, and the layer was put at the interface by hand. The potentials have no explicit long-range electrostatics. PET-MAD's energies favour large dipoles more than r²SCAN's do, so it probably exaggerates differences between layers. The slab's free faces can set its gap. The melt's height is fixed by an assumed volume for each oxide, which the added thickness mostly repeats.", "note": "This is one small glass. Its step scatters from glass to glass by 0.6 to 1.2 V, depending on the layer, so only the mean of many is a prediction. A state's shares are as the DFT code divides it among the atoms, and another division would give other shares.", "zero_of_the_shifts": "The blank only adds HfO₂ to HfO₂, which should shift nothing, yet its vacuum step lies 0.26 ± 0.05 V from that of the stack with no layer, for an unknown cause. So the zero of these shifts is unsure by about that much, and those from the blank were mostly more negative than the measured ones. This layer's mean shift is negative from the blank and positive from the stack with no layer, so the calculation doesn't show which way it moves a threshold.", "threshold_shift_of_all_cells_V": {"mean": -0.185, "standard_error": 0.107, "cells": 119, "mean_from_the_stack_with_no_layer": 0.08}, "left_out_of_the_mean_because": "the gap was under 0.2 eV", "r2SCAN": {"vacuum_step_hafnia_less_silica_eV": -1.801, "slab_gap_eV": 0.052, "highest_filled_state_shares": {"O": 0.94, "Si": 0.0, "Hf": 0.0, "P": 0.0, "Ge": 0.05}, "lowest_empty_state_shares": {"O": 0.54, "Si": 0.0, "Hf": 0.03, "P": 0.02, "Ge": 0.41}, "threshold_shift_V": 1.067, "largest_force_left_eV_per_angstrom": 1.516, "dopants": {"Ge": {"effective_coordination_number": 3.4, "oxygen_bond_angstrom": 1.761, "share_of_its_oxygens_on_Si": 0.29, "share_of_its_oxygens_on_Hf": 0.14}, "P": {"effective_coordination_number": 3.88, "oxygen_bond_angstrom": 1.539, "share_of_its_oxygens_on_Si": 0.08, "share_of_its_oxygens_on_Hf": 0.75}}, "Si_O_Si_bridges": 46, "oxygens_on_one_Si": 4, "O_O_bonds": 0}, "structure_from_the_learned_potentials": {"cell_angstrom": [10.5, 10.5, 30.0], "elements": "O O Si O O O O O O O Si O O O Si Si O O Si Si O O Si Si O O Si O Si Si O Si Si Si Si Si O Si Si O Si O Si O O O O O Si O O O O O O Si O O O O O O O Si O O Si O O O O O O Hf Hf Hf O O O Hf O O O O O Hf O O O Hf Hf Hf O O O Hf O O O O O Hf O O O O O O O Hf O O O O Hf O Hf O O Hf Hf O O O Hf O O O O O Hf O Hf Hf Hf Hf O Hf O O O Hf O Hf O O P O O P Ge O O O O P O P O P O O O O O P O O Ge O O", "tags": "101000101101001011110110100000111000111111111010111100001000001000010111221122212111221111121222212112122121221211111212211122222221111211122221111111111111111111111111111", "positions_angstrom": [[8.478, 8.869, 9.95], [10.096, 2.97, 6.038], [1.134, 9.724, 11.21], [10.276, 7.886, 8.162], [8.275, 9.634, 7.518], [0.673, 5.413, 7.28], [8.333, 4.626, 10.389], [6.567, 9.819, 5.373], [1.149, 6.31, 9.739], [0.901, 0.672, 11.871], [7.968, 6.648, 6.387], [6.349, 1.916, 12.115], [10.433, 0.871, 7.583], [6.603, 4.826, 8.379], [6.387, 7.443, 12.151], [10.237, 1.318, 6.028], [4.267, 3.55, 12.895], [8.807, 2.483, 12.894], [7.936, 1.614, 11.84], [2.392, 5.565, 10.478], [8.426, 7.992, 5.531], [2.796, 2.272, 10.955], [5.743, 3.435, 12.246], [3.906, 7.888, 7.937], [3.554, 6.643, 10.762], [9.047, 0.356, 5.404], [1.273, 0.52, 8.414], [5.052, 3.951, 6.558], [8.095, 9.594, 5.905], [8.754, 8.41, 8.47], [5.703, 3.979, 10.701], [3.827, 8.227, 10.877], [3.007, 2.806, 9.441], [2.573, 0.771, 5.874], [4.541, 2.48, 7.008], [5.128, 10.182, 6.038], [2.558, 9.028, 11.514], [1.293, 2.214, 11.66], [8.777, 9.101, 11.522], [7.857, 8.063, 12.305], [6.78, 5.008, 10.042], [5.177, 8.459, 11.727], [2.719, 3.97, 13.089], [2.86, 4.412, 9.434], [2.147, 4.946, 11.931], [2.347, 10.496, 7.31], [8.439, 3.928, 15.223], [4.578, 6.407, 7.788], [9.301, 3.362, 10.001], [0.208, 3.104, 10.814], [6.482, 6.39, 10.893], [8.384, 2.051, 10.312], [7.896, 7.128, 7.956], [5.435, 1.147, 6.72], [3.135, 2.264, 6.212], [9.962, 4.317, 7.0], [8.296, 0.06, 11.979], [4.354, 2.448, 8.615], [2.32, 7.533, 7.698], [6.473, 6.124, 6.03], [8.878, 5.3, 6.277], [1.109, 0.936, 5.193], [4.068, 8.676, 9.34], [0.96, 6.769, 8.174], [9.624, 3.639, 8.447], [4.681, 8.892, 6.924], [5.628, 5.337, 7.181], [1.766, 2.024, 8.758], [3.78, 10.468, 5.114], [10.372, 8.854, 11.714], [1.644, 2.758, 13.133], [1.063, 9.988, 9.6], [5.821, 5.662, 22.875], [7.076, 2.16, 24.456], [3.637, 7.204, 19.45], [5.777, 1.999, 20.723], [8.544, 5.664, 23.062], [5.822, 2.16, 22.874], [5.784, 0.411, 24.831], [6.116, 5.265, 20.702], [5.782, 7.417, 24.831], [2.765, 8.197, 17.809], [4.615, 2.154, 19.084], [6.763, 4.349, 13.1], [0.529, 3.912, 24.823], [9.66, 7.412, 23.349], [2.494, 4.635, 14.53], [8.144, 5.644, 20.163], [4.604, 0.371, 21.326], [1.577, 8.01, 16.157], [9.062, 3.565, 19.386], [7.078, 9.159, 24.456], [4.891, 9.021, 18.902], [3.296, 2.163, 23.071], [5.824, 9.157, 22.873], [9.658, 3.912, 23.348], [0.53, 0.412, 24.824], [8.822, 7.539, 18.667], [8.546, 9.161, 23.063], [2.542, 5.492, 19.236], [5.996, 7.135, 13.748], [4.408, 7.415, 23.361], [0.025, 5.159, 19.086], [8.225, 7.41, 24.879], [2.97, 3.912, 24.883], [4.597, 7.54, 21.237], [5.782, 3.914, 24.832], [0.701, 2.729, 19.0], [8.223, 3.912, 24.875], [1.821, 9.161, 24.456], [8.927, 1.558, 18.736], [0.528, 7.412, 24.824], [10.27, 8.517, 15.919], [10.394, 0.744, 16.851], [1.53, 4.284, 17.929], [6.952, 0.421, 20.398], [1.088, 2.121, 20.872], [0.572, 5.656, 22.867], [8.37, 9.927, 17.506], [1.822, 5.66, 24.455], [7.077, 5.662, 24.456], [1.855, 7.567, 20.593], [6.74, 6.948, 16.257], [7.3, 7.844, 20.678], [9.659, 0.413, 23.35], [3.294, 9.165, 23.07], [2.97, 0.413, 24.886], [3.294, 5.664, 23.069], [0.569, 2.16, 22.869], [8.225, 0.411, 24.878], [4.41, 0.413, 23.362], [10.058, 0.484, 21.326], [4.099, 9.654, 17.104], [0.777, 9.464, 20.709], [5.825, 9.355, 20.709], [4.41, 3.914, 23.359], [5.195, 5.964, 19.198], [8.527, 8.021, 16.65], [2.017, 3.847, 21.207], [0.571, 9.157, 22.868], [8.542, 2.161, 23.062], [1.823, 2.162, 24.455], [2.968, 7.412, 24.884], [1.089, 5.541, 20.748], [7.147, 3.443, 20.2], [5.017, 8.672, 15.58], [3.048, 5.851, 15.331], [9.917, 3.771, 21.232], [4.465, 5.754, 15.66], [6.26, 7.86, 15.128], [1.533, 1.047, 16.107], [2.397, 9.813, 15.849], [9.336, 6.116, 16.219], [2.048, 5.897, 16.573], [9.749, 7.387, 21.038], [9.175, 4.617, 16.388], [10.408, 9.914, 18.93], [8.524, 7.136, 20.084], [0.08, 3.984, 16.526], [3.873, 1.874, 17.793], [2.762, 0.77, 17.947], [2.062, 0.38, 20.692], [8.343, 4.27, 17.626], [4.838, 3.864, 21.303], [2.553, 7.151, 14.612], [9.492, 0.314, 18.045], [7.459, 8.819, 15.011], [9.574, 5.351, 12.98], [8.501, 4.157, 13.456], [4.809, 1.12, 16.812], [3.181, 3.15, 17.31]]}, "structure_after_r2SCAN": {"cell_angstrom": [10.5, 10.5, 30.0], "elements": "O O Si O O O O O O O Si O O O Si Si O O Si Si O O Si Si O O Si O Si Si O Si Si Si Si Si O Si Si O Si O Si O O O O O Si O O O O O O Si O O O O O O O Si O O Si O O O O O O Hf Hf Hf O O O Hf O O O O O Hf O O O Hf Hf Hf O O O Hf O O O O O Hf O O O O O O O Hf O O O O Hf O Hf O O Hf Hf O O O Hf O O O O O Hf O Hf Hf Hf Hf O Hf O O O Hf O Hf O O P O O P Ge O O O O P O P O P O O O O O P O O Ge O O", "tags": "101000101101001011110110100000111000111111111010111100001000001000010111221122212111221111121222212112122121221211111212211122222221111211122221111111111111111111111111111", "positions_angstrom": [[8.478, 8.854, 9.957], [10.096, 2.97, 6.038], [1.168, 9.696, 11.192], [10.276, 7.886, 8.162], [8.275, 9.634, 7.518], [0.673, 5.413, 7.28], [8.32, 4.54, 10.43], [6.567, 9.819, 5.373], [1.156, 6.305, 9.748], [0.942, 0.636, 11.878], [7.968, 6.648, 6.387], [6.401, 1.851, 12.108], [10.433, 0.871, 7.583], [6.603, 4.826, 8.379], [6.439, 7.376, 12.141], [10.237, 1.318, 6.028], [4.304, 3.453, 12.899], [8.857, 2.442, 12.853], [7.986, 1.557, 11.813], [2.391, 5.55, 10.482], [8.426, 7.992, 5.531], [2.814, 2.267, 10.973], [5.781, 3.36, 12.234], [3.906, 7.888, 7.937], [3.565, 6.615, 10.768], [9.047, 0.356, 5.404], [1.273, 0.52, 8.414], [5.052, 3.951, 6.558], [8.095, 9.594, 5.905], [8.754, 8.41, 8.47], [5.711, 3.92, 10.702], [3.857, 8.192, 10.881], [3.011, 2.789, 9.445], [2.573, 0.771, 5.874], [4.541, 2.48, 7.008], [5.128, 10.182, 6.038], [2.592, 8.999, 11.528], [1.303, 2.184, 11.659], [8.812, 9.053, 11.516], [7.903, 7.999, 12.297], [6.785, 4.946, 10.033], [5.197, 8.373, 11.781], [2.764, 3.903, 13.059], [2.855, 4.393, 9.45], [2.191, 4.93, 11.958], [2.347, 10.496, 7.31], [8.503, 3.799, 15.22], [4.578, 6.407, 7.788], [9.314, 3.312, 9.988], [0.215, 3.07, 10.821], [6.496, 6.325, 10.902], [8.426, 1.973, 10.282], [7.896, 7.128, 7.956], [5.435, 1.147, 6.72], [3.135, 2.264, 6.212], [9.962, 4.317, 7.0], [8.336, 0.006, 11.996], [4.354, 2.448, 8.615], [2.32, 7.533, 7.698], [6.473, 6.124, 6.03], [8.878, 5.3, 6.277], [1.109, 0.936, 5.193], [4.106, 8.653, 9.357], [0.96, 6.769, 8.174], [9.624, 3.639, 8.447], [4.681, 8.892, 6.924], [5.628, 5.337, 7.181], [1.76, 2.014, 8.786], [3.78, 10.468, 5.114], [10.409, 8.822, 11.705], [1.649, 2.733, 13.144], [1.09, 9.968, 9.595], [5.939, 5.691, 22.901], [7.194, 2.189, 24.483], [3.749, 7.214, 19.437], [5.831, 2.068, 20.782], [8.662, 5.693, 23.088], [5.939, 2.19, 22.9], [5.902, 0.44, 24.857], [6.127, 5.374, 20.742], [5.9, 7.446, 24.857], [3.006, 8.237, 17.658], [4.547, 2.33, 19.128], [6.79, 4.271, 13.107], [0.647, 3.942, 24.849], [9.778, 7.442, 23.376], [2.622, 4.547, 14.548], [8.193, 5.699, 20.167], [4.706, 0.405, 21.316], [1.86, 7.983, 15.993], [9.055, 3.636, 19.432], [7.196, 9.188, 24.483], [5.115, 9.0, 18.914], [3.414, 2.192, 23.097], [5.942, 9.186, 22.899], [9.776, 3.941, 23.375], [0.648, 0.441, 24.85], [8.994, 7.566, 18.671], [8.664, 9.19, 23.089], [2.596, 5.554, 19.189], [6.12, 7.083, 13.796], [4.526, 7.444, 23.387], [0.093, 5.167, 19.107], [8.343, 7.44, 24.906], [3.088, 3.942, 24.909], [4.758, 7.468, 21.215], [5.9, 3.944, 24.858], [0.848, 2.707, 18.968], [8.341, 3.942, 24.901], [1.938, 9.19, 24.482], [9.002, 1.59, 18.765], [0.646, 7.441, 24.85], [10.556, 8.493, 16.069], [10.42, 0.918, 16.768], [1.547, 4.339, 17.931], [7.01, 0.502, 20.348], [1.169, 2.214, 20.908], [0.69, 5.686, 22.893], [8.523, 9.945, 17.5], [1.94, 5.689, 24.481], [7.195, 5.692, 24.482], [1.972, 7.631, 20.559], [6.83, 7.028, 16.343], [7.456, 7.947, 20.65], [9.777, 0.442, 23.377], [3.411, 9.194, 23.097], [3.087, 0.442, 24.912], [3.412, 5.693, 23.095], [0.686, 2.189, 22.895], [8.343, 0.44, 24.904], [4.528, 0.442, 23.388], [10.132, 0.502, 21.301], [4.46, 9.567, 17.133], [0.909, 9.539, 20.782], [5.975, 9.421, 20.772], [4.528, 3.944, 23.386], [5.244, 5.947, 19.157], [8.744, 7.948, 16.636], [2.111, 3.934, 21.179], [0.688, 9.187, 22.895], [8.66, 2.191, 23.088], [1.94, 2.191, 24.481], [3.086, 7.442, 24.91], [1.171, 5.618, 20.763], [7.182, 3.504, 20.213], [5.261, 8.756, 15.533], [3.221, 5.731, 15.323], [10.018, 3.767, 21.225], [4.576, 5.566, 15.841], [6.482, 7.858, 15.103], [1.618, 0.666, 16.942], [2.518, 10.037, 15.836], [9.359, 6.068, 16.157], [2.121, 5.931, 16.498], [9.858, 7.379, 21.044], [9.215, 4.557, 16.332], [10.683, 10.075, 18.831], [8.639, 7.173, 20.084], [0.149, 4.002, 16.523], [3.912, 1.833, 17.868], [2.858, 0.608, 18.216], [2.162, 0.454, 20.807], [8.436, 4.257, 17.62], [4.909, 3.926, 21.314], [2.89, 7.053, 14.53], [9.556, 0.363, 18.098], [7.73, 8.745, 14.964], [9.582, 5.366, 13.1], [8.536, 4.105, 13.416], [4.898, 1.086, 16.97], [2.982, 2.822, 17.156]]}, "run_times": ["melt and quench of 2 cells with the learned potential PET-MAD, 64 runs (171 atoms): 2,592 to 8,457 s each on 4 vCPUs (AMD EPYC, Intel Xeon).", "r²SCAN relaxation, 127 runs (171 atoms): 116 to 1,870 s each on 16 vCPUs (AMD EPYC, Intel Xeon).", "HSE06 single point, 4 runs (171 atoms): 499 to 594 s each on 16 vCPUs (AMD EPYC)."]}